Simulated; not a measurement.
{"formula": "Ta4Mn3Fe", "space_group": "Pmmm", "property": "optical response and colour of a metal", "method": {"name": "r²SCAN", "program": "dft", "known_error": "In our tests on 21 metals, its reflectance near 633 nm missed the measured one by 4 percentage points in the median, but by 19 to 28 in copper, TiN and AuAl₂, and in an earlier test by 38 in VN."}, "notes": ["The spectrum is that of independent particles, without local fields or spin–orbit coupling. The free electrons' damping isn't calculated, but taken as 0.1 eV. The transitions between bands are smeared by 0.1 eV, and their lifetimes, which would smooth peaks and dips, are left out.", "A reflectance is a flat surface's at normal incidence, and the colour is that of its mirror reflection in daylight. They and ε are means over polarisations. The film is free-standing and has that mean ε, and the sunlight is AM1.5G. The sphere is far smaller than the wavelength, and a value for a range is a mean over photon energy.", "These are the figures of the magnetic order that is given, and can change much with that order. The plasma energy and colour can be far off if the moments are false.", "The lowest plasmon is taken as the first energy at which ε₁ rises through zero with an ε₂ under 2, or under 5 if that zero is sharp. The strongest peak of energy loss can lie far higher. Over 8 eV ε₁ often grazes zero, so the plasmon can be many eV wide, and another zero could have counted. Its energy hasn't been tested against measurement.", "The remaining notes are on the crystal's structure and ground state.", "r²SCAN puts the magnetic metals Cr, Fe and Co too low in energy beside many of their compounds, so one that has been made can seem unstable, most of all where that element is among its competing phases.", "r²SCAN can give a metal moments that are too large, or that the real one lacks, and can choose the wrong order."], "caution": "The crystal's structure or ground state is in some doubt; see the notes after the results.", "structure": {"cell": {"a": 3.052, "b": 4.309, "c": 8.606}, "sites": [["Ta", "1a", 0, 0, 0], ["Ta", "1c", 0, 0, 0.5], ["Ta", "2r", 0, 0.5, 0.2488], ["Mn", "1f", 0.5, 0.5, 0], ["Mn", "2s", 0.5, 0, 0.2506], ["Fe", "1h", 0.5, 0.5, 0.5]], "relaxed_in": "r²SCAN", "starting_structure": "a calculated one from the Alexandria database"}, "values": {"unscreened_plasma_energy_of_free_electrons_eV": 4.12, "least_unscreened_plasma_energy_over_polarisations_eV": 3.77, "polarisation_of_plasmon_and_onset": "along a", "lowest_plasmon_eV": 22.26, "interband_onset_eV": null, "reflectance_percent": {"450 nm": 59, "550 nm": 58, "633 nm": 57, "650 nm": 57}, "permittivity_at_633_nm": {"ε1": 18, "ε2": 33}, "interband_ε2": {"0.5 eV": 22, "0.75 eV": 18, "1 eV": 16, "1.25 eV": 21, "1.5 eV": 28, "2 eV": 33, "3 eV": 28, "5 eV": 16}, "colour_CIELAB": {"L*": 81, "a*": -1, "b*": -1, "C*": 1}, "sunlight_absorbed_by_an_opaque_piece_percent": 44, "daylight_through_a_10_nm_film_percent": 12, "width_of_hyperbolic_range_eV": 0.0, "absorption_of_a_small_sphere_in_water_um2_per_um3": {"400 to 700 nm": 7.3, "700 to 1350 nm": 2.8}, "mean_interband_ε2_from_800_to_2500_nm": 20}, "ground_state": {"method": "r²SCAN", "program": "dft", "energy_above_hull_meV_per_atom": 27, "magnetic_order": "ferromagnetic", "kind_of_order_is_decided_in_this_method": false}, "notes_on_the_results": {"notes": ["The free electrons' plasma energy is 4.12 eV (4.4 along a, 4.1 along b and 3.8 along c). The plasmon is given for light polarised along a, where the crystal conducts best. That polarisation's ε₁ first rises through zero at 0.75 eV, but with an ε₂ of 17 that is too damped to count as a plasmon. The lowest zero that is sharp, or has little loss, is the plasmon at 22.26 eV.", "Up to 8 eV, the mean ε₂ of the transitions between bands has a local peak of 34 at 2.3 eV. For light polarised along a, the ε₂ of the transitions between bands is already over 1 at 0.3 eV, the lowest energy that is looked at, so no onset is given. A clear window, in which it stays under 1 just above the plasmon, is looked for only where the plasmon lies under 5 eV.", "The absorption of a small sphere of it in water has no strong, clear peak between 0.5 and 5 eV, but rises to 33 μm² per μm³ by 5 eV. The sphere's plasmon needs ε₁ near −3.5 and a small ε₂.", "From 2.96 eV to 3.02 eV, ε₁ is negative for one polarisation and positive for another, and that is the widest of several such stretches. But to count as hyperbolic it has to be larger in size than ε₂ in both, and no such range is 0.05 eV wide. Within that stretch it comes nearest at 2.99 eV, where ε is −0.47 + 28i along a, 0.48 + 28i along b and 0.20 + 28i along c.", "The remaining notes are on the crystal's structure and ground state.", "The magnetic order is undecided, since the lowest states are too close to rank with confidence."]}, "run_times": {"this_property": ["r²SCAN single point with independent-particle optics (8 atoms, 704 k-points, 352-point k-mesh for the optics, 135 bands, k·p interpolation between the k-points, spin-polarised): 72 s on 16 vCPUs (AMD EPYC)."]}}